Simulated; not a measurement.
{"formula": "W11MoO36", "space_group": "Pmmm", "property": "band gap", "method": {"name": "HSE06, without phonons or spin–orbit coupling, but for the values that name the coupling", "program": "dft", "known_error": "In our tests on 150 semiconductors to which it gave 1 to 4 eV, HSE06 missed the measured gap by 0.3 eV on average, and was up to about 1 eV too narrow in ionic ones."}, "notes": ["Whether the gap is direct is left open, since the calculated cell is nearly 4 copies of a smaller one, whose bands it folds together.", "The change that spin–orbit coupling makes to the gap is from HSE06 made self-consistent with it."], "structure": {"cell": {"a": 3.796, "b": 7.382, "c": 25.565}, "sites": [["W", "1a", 0, 0, 0], ["W", "2r", 0, 0.5, 0.2501], ["W", "4u", 0, 0.2501, 0.3751], ["W", "4u", 0, 0.25, 0.125], ["Mo", "1c", 0, 0, 0.5], ["O", "1b", 0.5, 0, 0], ["O", "1d", 0.5, 0, 0.5], ["O", "2q", 0, 0, 0.1429], ["O", "2q", 0, 0, 0.3572], ["O", "2r", 0, 0.5, 0.1071], ["O", "2r", 0, 0.5, 0.3931], ["O", "2t", 0.5, 0.5, 0.2501], ["O", "4u", 0, 0.1779, 0.4464], ["O", "4u", 0, 0.1787, 0.0536], ["O", "4u", 0, 0.3214, 0.1965], ["O", "4u", 0, 0.3212, 0.3036], ["O", "4v", 0.5, 0.2501, 0.3752], ["O", "4v", 0.5, 0.25, 0.125]], "relaxed_in": "r²SCAN", "starting_structure": "a calculated one from the Materials Project"}, "values": {"band_gap_eV": 1.59, "gap_type": null, "least_direct_gap_eV": null, "band_gap_with_spin_orbit_eV": 1.55}, "ground_state": {"method": "r²SCAN", "program": "dft", "energy_above_hull_meV_per_atom": 53, "band_gap_eV": 0.84, "band_gap_with_spin_orbit_eV": 0.79, "magnetic_order": "none"}, "run_times": {"this_property": ["HSE06 single point with band energies, 2 runs (48 atoms): 33 s (15 k-points, bands at 2 k-points) and 68 s (18 k-points, bands at 9 k-points) on 32 vCPUs.", "HSE06+SOC single point with band energies (48 atoms, 15 k-points, bands at 2 k-points): 13 min on 8 vCPUs (AMD EPYC).", "Together these used 2.6 vCPU-hours."]}}